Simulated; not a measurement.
{"kind": "a ferroelectric domain wall in a random alloy", "material": "Al₀.₉₁₇Y₀.₀₈₃N", "phase": "wurtzite (P6₃mc), whose non-polar parent has flat hexagonal layers. That phase is assumed, and needn't be the stable one, nor switch in practice", "condition": "on its own relaxed lattice", "wall": "180° wall on (21-30), an IDB* with a kink every 2½ cells, whose step moves those kinks", "method": "Plane-wave PAW DFT at 0 K, with no applied field and no zero-point energy, in the DFT code, whose builds are named with the runs below. The main method is r²SCAN+rVV10, on whose forces the structures were relaxed. The periodic cell has 216 sites and two walls, and is 28 Å long. It holds one random arrangement (number 2), with the guests spread evenly over the planes, and its lattice is the single domain's, relaxed in the host's shape. The wall's energy is the mean of four walls, from two cells in which the domains have changed places, so that the alloy's local preference for either domain cancels. One wall was then put at four places, 1.0 Å apart, which climbing elastic bands join. The learned potential PET-MAD proposed starts and steps. It relaxed 6 shaken copies of each single domain, 11 of each place of the wall and several starting paths for each band, and DFT tried the lowest. A copy of a single domain in which a row had reversed wasn't counted, though in a rich alloy one can be lower. The values in r²SCAN, PBEsol, LDA and HSE06 are single points on the main method's structures, stretched as each one's lattice of the pure host is, which tend to agree better than separate relaxations would. In a rich alloy the pure host's stretch leaves the other methods under stress. The DFT code's energies are on a shifted 2×2×1 k-mesh, at a cutoff of 540 eV (510 in HSE06). Its search for lower electronic states was on for each of those points, which were closed shells, without spin. Each step reverses only two columns, so its barrier goes by the few cations in those, and no mean is given.", "numerical_checks": "One arrangement in a small cell is only a sample. Along one series of AlScN the wall's energy strayed from a smooth trend by up to about 20%. Barriers hold only for the cell that is named, since in AlN eight lone defects' effects on one changed by 100% of their mean size, on average, in a cell of twice the area.", "series": ["The 180° wall on (21-30), an IDB* with a kink every 2½ cells, whose step moves those kinks, in AlN alloyed with Y, in arrangement 2, changing the share of its Al that is replaced", "The 180° wall on (21-30), an IDB* with a kink every 2½ cells, whose step moves those kinks, in AlN with about 8% of its Al replaced, in arrangement 2, changing the guests"], "lab_check": "No measured barrier or binding energy was found, nor any directly measured wall energy, so those are unchecked. The main method met five of six marks on walls' structure and gap, which were set beforehand. At GaN's (10-10) wall one domain's Ga layers lie 7.5 pm along c from the other's N layers, against a measured 8 ± 1 (7% less), and the wall expands by 4.7 pm, against 0 ± 4, which is the miss (1.7% of the planes' spacing; Labat et al., doi:10.1021/acsnano.5b03857). That plane is lower than (11-20), as is seen. The gap there is unchanged within 0.4%, where luminescence suggests a fall of 0.55% (arXiv:1607.04036). That met its mark only barely, so small changes of a gap shouldn't be trusted. In GaN with 31% Sc, the steps between facing columns are 2% larger for the metals, and 15% smaller for N, than those imaged in a film that its authors modelled at that share (arXiv:2312.08645).", "wall_energy_mJ_per_m2": {"r²SCAN+rVV10": 261, "r²SCAN": 247, "PBEsol": 254, "LDA": 269, "HSE06": 248}, "agreement": "The methods agree on the sign of the wall's energy, and span 8% of the largest value.", "frame": "The wall lies in the xy plane, with the domain A above it and B below, and a step moves it upwards, so that B grows. From the non-polar parent, A's cations are shifted against its anions towards +x, and B's towards −x, and at a 90° wall both towards +z as well. A row is a line of atoms along x.", "steps": [{"band": 1, "cations_in_the_rows_that_reverse": {"Al": 4}, "barrier_upwards_and_downwards_eV": {"r²SCAN+rVV10": [1.078, 1.034], "r²SCAN": [1.08, 1.037], "PBEsol": [0.987, 0.949], "LDA": [1.024, 0.985], "HSE06": [1.065, 1.022]}}, {"band": 2, "cations_in_the_rows_that_reverse": {"Y": 1, "Al": 3}, "barrier_upwards_and_downwards_eV": {"r²SCAN+rVV10": [0.657, 0.797], "r²SCAN": [0.664, 0.803], "PBEsol": [0.601, 0.734], "LDA": [0.622, 0.759], "HSE06": [0.652, 0.794]}}, {"band": 3, "cations_in_the_rows_that_reverse": {"Al": 4}, "barrier_upwards_and_downwards_eV": {"r²SCAN+rVV10": [1.076, 1.146], "r²SCAN": [1.065, 1.146], "PBEsol": [0.99, 1.033], "LDA": [1.034, 1.075], "HSE06": [1.057, 1.118]}}], "in_r²SCAN+rVV10": {"lattice_Å": {"a": 3.161, "c": 5.041}, "shift_between_the_domains_as_a_share_of_the_pure_host's": 1.004, "wall's_area_in_the_cell_Å2": 84.3, "pure_host's_wall_energy_mJ_per_m2": 292, "bonds_and_charges": {"about": "An ion's neighbours are the counter-ions within 1.27 times the mean of its three shortest bonds.", "in_a_single_domain": {"Al": {"ions_by_number_of_neighbours": {"4": 99}, "shortest_mean_longest_bond_Å": [1.809, 1.902, 2.0], "least_and_most_Bader_charge": [2.49, 2.5]}, "N": {"least_and_most_Bader_charge": [-2.5, -2.19]}, "Y": {"ions_by_number_of_neighbours": {"4": 9}, "shortest_mean_longest_bond_Å": [2.13, 2.179, 2.242], "least_and_most_Bader_charge": [1.94, 1.98]}}, "within_2.9_Å_of_the_walls": {"Al": {"ions_by_number_of_neighbours": {"4": 44}, "shortest_mean_longest_bond_Å": [1.811, 1.895, 2.039], "least_and_most_Bader_charge": [2.49, 2.51]}, "N": {"least_and_most_Bader_charge": [-2.51, -2.18]}, "Y": {"ions_by_number_of_neighbours": {"4": 4}, "shortest_mean_longest_bond_Å": [2.111, 2.178, 2.273], "least_and_most_Bader_charge": [1.95, 1.99]}}}}, "gap_on_the_k-mesh,_which_misses_Γ,_in_a_single_domain_and_with_the_walls_eV": {"r²SCAN+rVV10": [4.67, 4.56], "HSE06": [5.5, 5.4]}, "structure_in_r²SCAN+rVV10": {"about": "The atoms within 2.9 Å of the plane where the domains were joined, in Å.", "cell": [[10.082, 0.0, 0.0], [0.0, 8.362, 0.0], [-0.011, 2.966, 27.989]], "atoms": ["Y -0.365 2.476 -2.869", "N 2.631 2.420 -2.810", "Al 4.598 2.362 -2.698", "N 7.524 2.410 -2.723", "Al 2.141 4.273 -2.413", "N 0.279 4.502 -2.361", "Al 7.047 4.210 -2.447", "N 5.142 4.184 -2.439", "Al -0.428 7.722 -1.776", "N 2.714 7.733 -1.748", "Al 4.600 7.761 -1.684", "N 7.736 7.789 -1.735", "Al 2.165 1.150 -1.437", "N 0.300 0.998 -1.518", "Al 7.082 1.175 -1.400", "N 5.165 1.170 -1.344", "Al -0.459 4.963 -0.710", "N 2.700 4.835 -0.705", "Al 4.607 4.829 -0.737", "N 7.688 4.848 -0.814", "Al 2.069 6.580 -0.372", "N 0.143 6.661 -0.326", "Al 7.110 6.575 -0.408", "N 5.196 6.560 -0.378", "Y 0.062 1.781 0.462", "N 2.332 1.790 0.347", "Al 5.283 1.811 0.401", "N 7.321 1.814 0.427", "Al 2.812 3.558 0.699", "N -0.426 3.866 0.785", "Al 7.752 3.692 0.668", "N 4.730 3.566 0.670", "Al 0.240 7.127 1.516", "N 2.175 7.182 1.441", "Al 5.282 7.154 1.411", "N 7.202 7.153 1.386", "Al 2.815 0.580 1.709", "N -0.466 0.395 2.039", "Al 7.754 0.491 1.809", "N 4.709 0.574 1.674", "Al 0.315 4.230 2.456", "N 2.224 4.184 2.396", "Al 5.252 4.220 2.333", "N 7.099 4.366 2.248", "Al 2.773 5.975 2.767", "N -0.355 5.937 2.858", "Al 7.817 6.010 2.746", "N 4.663 5.949 2.727"]}, "run_times": ["r²SCAN+rVV10 relaxation of the unit cell, with starts or steps proposed by the learned potential PET-MAD, and its Berry phases (4 atoms): 26 s on 8 vCPUs (AMD EPYC).", "r²SCAN+rVV10 relaxations and elastic bands of a clean wall in the DFT code, with starts or steps proposed by the learned potential PET-MAD (108 atoms): 710 s on 8 vCPUs (AMD EPYC).", "r²SCAN+rVV10 single points, with a search for lower electronic states (108 atoms): 142 s on 8 vCPUs (AMD EPYC).", "r²SCAN+rVV10 relaxations of the alloy's two single domains, in the DFT code, with starts or steps proposed by the learned potential PET-MAD (216 atoms): 316 s on 16 vCPUs (AMD EPYC).", "r²SCAN+rVV10 relaxations of the alloy with the wall at one place, in the DFT code, with starts or steps proposed by the learned potential PET-MAD, 5 runs (216 atoms): 178 to 267 s each on 16 vCPUs (AMD EPYC).", "r²SCAN+rVV10 elastic bands of one step of the wall, in the DFT code, with starts or steps proposed by the learned potential PET-MAD, 3 runs (216 atoms): 959 to 1,431 s each on 16 vCPUs (AMD EPYC).", "r²SCAN+rVV10 single points, with a search for lower electronic states (216 atoms): 883 s on 16 vCPUs (AMD EPYC).", "r²SCAN relaxation of the unit cell, with starts or steps proposed by the learned potential PET-MAD, and its Berry phases (4 atoms): 22 s on 8 vCPUs (AMD EPYC).", "r²SCAN single points, with a search for lower electronic states (216 atoms): 1,216 s on 16 vCPUs (AMD EPYC).", "PBEsol relaxation of the unit cell, with starts or steps proposed by the learned potential PET-MAD, and its Berry phases (4 atoms): 20 s on 8 vCPUs (AMD EPYC).", "PBEsol single points, with a search for lower electronic states (216 atoms): 319 s on 16 vCPUs (AMD EPYC).", "LDA relaxation of the unit cell, with starts or steps proposed by the learned potential PET-MAD, and its Berry phases (4 atoms): 17 s on 8 vCPUs (AMD EPYC).", "LDA single points, with a search for lower electronic states (216 atoms): 248 s on 16 vCPUs (AMD EPYC).", "HSE06 relaxation of the unit cell, with starts or steps proposed by the learned potential PET-MAD (4 atoms): 19 s on 8 vCPUs (AMD EPYC).", "HSE06 single points, with a search for lower electronic states (216 atoms): 120 s on one H200."]}